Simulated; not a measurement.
{"formula": "C15H13ClNO2PSe", "space_group": "P-1", "property": "relaxed structure and formation energy", "method": {"name": "r²SCAN+rVV10", "program": "dft", "known_error": "On molecular and organic crystals with hydrogen in our tests, none with a Hubbard U, it put 14 formation energies 0.1 eV per atom below their measured enthalpies, and made volumes 5% too small, on average. Its competing phases and elements may have used any of our builds. Put on one zero, their energies agreed within 0.13 meV per atom in nine of ten, but about one magnetic run in fifty ended in another state."}, "notes": ["The hull is built from a list of measured and predicted phases of these elements, in the same method. Most of those were relaxed by a learned potential and then loosely by DFT, which in a few left the potential's cell as it was.", "The formation energy leaves out zero-point energy, which matters with so much hydrogen.", "The cohesive energy is relative to free atoms, and not to free molecules.", "An organic compound can lie far above the hull and still keep, since its bonds change only over high barriers.", "The groups are judged by their atoms' distances, and leave out bonds to metals.", "A label such as C1 counts that element's sites, in the structure's order.", "Our list of phases has no other structure of this formula, so none was compared.", "In a crystal of molecules, the gap in r²SCAN+rVV10 was typically 35 to 45% narrower than by G₀W₀ in our tests."], "values": {"formation_energy_eV_per_atom": -0.167, "energy_above_hull_meV_per_atom": 228, "cohesive_energy_eV_per_atom": 4.99, "band_gap_eV": 3.09, "gap_is_direct": true, "least_direct_gap_eV": 3.09, "density_g_per_cm3": 1.71, "volume_Å3_per_atom": 10.97, "magnetic_order": "none", "covalent_groups_of_non_metals_per_formula_unit": {"C15H13ClNO2PSe": 1}, "dimensions_of_bonding": 0, "is_polar": false, "nearest_neighbours_Å": {"C–H": 1.08, "C–O": 1.22, "C–C": 1.38, "C–N": 1.39, "P–O": 1.62, "C–Cl": 1.8, "P–Se": 2.08}, "neighbours": {"C1, C2, C3, C5, C9, C11, C13, C14 and C15": "1 H at 1.08 to 1.09 Å and 2 C at 1.38 to 1.40 Å (C–C–C 119 to 121°)", "C4": "2 H at 1.09 Å (108° apart), 1 N at 1.47 Å and 1 C at 1.52 Å (N–C–C 112°)", "C6": "2 C at 1.40 Å (121° apart) and 1 P at 1.78 Å", "C7": "2 H at 1.09 Å (111° apart), 1 C at 1.52 Å and 1 Cl at 1.80 Å (C–C–Cl 108°)", "C8": "1 O at 1.22 Å, 1 N at 1.39 Å and 1 C at 1.47 Å", "C10": "3 C (2 at 1.40 and 1 at 1.47 Å)", "C12": "1 O at 1.38 Å and 2 C at 1.39 and 1.40 Å", "H1, H2, H3, H4, H5, H6, H7, H8, H9, H10, H11, H12 and H13": "1 C at 1.08 to 1.09 Å", "P": "1 O at 1.62 Å, 1 N at 1.69 Å, 1 C at 1.78 Å and 1 Se at 2.08 Å", "O1": "1 C at 1.22 Å", "O2": "1 C at 1.38 Å and 1 P at 1.62 Å (C–O–P 121°)", "N": "2 C at 1.39 and 1.47 Å (116° apart) and 1 P at 1.69 Å", "Se": "1 P at 2.08 Å", "Cl": "1 C at 1.80 Å"}, "lowest_mixture_of_other_formulas": [{"formula": "C", "share_of_atoms": 0.368}, {"formula": "C4H12PCl", "space_group": "P6_3mc", "share_of_atoms": 0.176, "formation_energy_eV_per_atom": -0.318, "structure_is_by_analogy": true}, {"formula": "CH4", "space_group": "I-43m", "share_of_atoms": 0.122, "formation_energy_eV_per_atom": -0.258, "structure_is_from": "the Materials Project"}, {"formula": "NH4Cl", "space_group": "P-43m", "share_of_atoms": 0.118, "formation_energy_eV_per_atom": -0.706, "structure_is_from": "the Materials Project"}, {"formula": "CH5PO3", "space_group": "P2_1/c", "share_of_atoms": 0.098, "formation_energy_eV_per_atom": -1.091, "structure_is_from": "the Materials Project"}, {"formula": "(NH4)4P4O12", "space_group": "Cmce", "share_of_atoms": 0.088, "formation_energy_eV_per_atom": -1.334, "structure_is_from": "the Materials Project"}, {"formula": "Se", "share_of_atoms": 0.029}], "energy_above_that_mixture_meV_per_atom": 228}, "structure": {"cell": {"a": 8.323, "b": 9.845, "c": 9.722, "alpha": 80.27, "beta": 75.79, "gamma": 76.7}, "sites": [["C", "2i", 0.0365, 0.0182, 0.2734], ["C", "2i", 0.017, 0.1449, 0.8609], ["C", "2i", 0.0889, 0.9354, 0.1617], ["C", "2i", 0.0983, 0.4805, 0.7315], ["C", "2i", 0.121, 0.9809, 0.6351], ["C", "2i", 0.1763, 0.1426, 0.7694], ["C", "2i", 0.1908, 0.5808, 0.6218], ["C", "2i", 0.2145, 0.4758, 0.9384], ["C", "2i", 0.2275, 0.0619, 0.6555], ["C", "2i", 0.3113, 0.3976, 0.0451], ["C", "2i", 0.3438, 0.4707, 0.1437], ["C", "2i", 0.3626, 0.2515, 0.0576], ["C", "2i", 0.4232, 0.3992, 0.2515], ["C", "2i", 0.4415, 0.1783, 0.1659], ["C", "2i", 0.471, 0.253, 0.263], ["H", "2i", 0.0238, 0.7907, 0.052], ["H", "2i", -0.016, 0.5399, 0.7926], ["H", "2i", 0.0624, 0.4061, 0.6793], ["H", "2i", 0.1191, 0.0816, 0.2905], ["H", "2i", 0.1598, 0.9183, 0.5467], ["H", "2i", 0.2123, 0.9339, 0.0914], ["H", "2i", 0.2311, 0.6536, 0.6727], ["H", "2i", 0.2977, 0.5261, 0.5487], ["H", "2i", 0.3038, 0.5842, 0.134], ["H", "2i", 0.35, 0.0633, 0.5842], ["H", "2i", 0.4479, 0.4575, 0.3267], ["H", "2i", 0.476, 0.0647, 0.1737], ["H", "2i", 0.4683, 0.8028, 0.6514], ["P", "2i", 0.3154, 0.2398, 0.8041], ["O", "2i", 0.1446, 0.5992, 0.9423], ["O", "2i", 0.3287, 0.1739, 0.9665], ["N", "2i", 0.2007, 0.4024, 0.8332], ["Se", "2i", 0.4523, 0.7647, 0.3381], ["Cl", "2i", 0.0459, 0.6849, 0.517]], "relaxed_in": "r²SCAN+rVV10", "before_relaxation": {"source": "a measured one from the Crystallography Open Database", "space_group": "P-1", "cell": {"a": 8.815, "b": 9.834, "c": 9.85, "alpha": 80.83, "beta": 74.75, "gamma": 76.43}, "sites": [["C", "2i", 0.0234, 0.0101, 0.275], ["C", "2i", 0.0277, 0.1515, 0.8553], ["C", "2i", 0.0745, 0.9268, 0.1655], ["C", "2i", 0.1095, 0.4828, 0.7197], ["C", "2i", 0.1251, 0.9832, 0.6372], ["C", "2i", 0.1783, 0.1448, 0.7663], ["C", "2i", 0.2022, 0.5739, 0.6201], ["C", "2i", 0.2136, 0.4787, 0.9297], ["C", "2i", 0.23, 0.0627, 0.6547], ["C", "2i", 0.3023, 0.4026, 0.0364], ["C", "2i", 0.3322, 0.4758, 0.1335], ["C", "2i", 0.3514, 0.2577, 0.0501], ["C", "2i", 0.4073, 0.4073, 0.237], ["C", "2i", 0.4273, 0.1859, 0.1544], ["C", "2i", 0.4517, 0.2639, 0.2494], ["H", "2i", 0.0059, 0.7905, 0.0694], ["H", "2i", 0.008, 0.5392, 0.7708], ["H", "2i", 0.0828, 0.4156, 0.6692], ["H", "2i", 0.0932, 0.064, 0.2896], ["H", "2i", 0.1581, 0.9239, 0.5631], ["H", "2i", 0.1786, 0.923, 0.1049], ["H", "2i", 0.2358, 0.6375, 0.6698], ["H", "2i", 0.2993, 0.5182, 0.5621], ["H", "2i", 0.2995, 0.5753, 0.1274], ["H", "2i", 0.3329, 0.0604, 0.5922], ["H", "2i", 0.4288, 0.4594, 0.3006], ["H", "2i", 0.4615, 0.0865, 0.1608], ["H", "2i", 0.4999, 0.783, 0.6757], ["P", "2i", 0.3138, 0.2391, 0.8], ["O", "2i", 0.1487, 0.6015, 0.9321], ["O", "2i", 0.3187, 0.1784, 0.9607], ["N", "2i", 0.2076, 0.4035, 0.824], ["Se", "2i", 0.4649, 0.7734, 0.3388], ["Cl", "2i", 0.0673, 0.6751, 0.5083]]}}, "measured": ["Measured at 150 K: a = 8.815 Å, b = 9.834 Å, c = 9.850 Å, α = 80.83°, β = 74.75° and γ = 76.43° (Chaubey et al., Dalton transactions, 2014; COD 7028261). The relaxed volume is 6.3% smaller. In the measured cell, the relaxed fractional coordinates put every atom but H within 0.24 Å of its measured place, and every H within 0.41 Å. A measured place of H is often rough, above all where it was found with X-rays, which hardly see H and put it too near the atom that it is bonded to."], "notes_on_the_results": {"notes": ["DFT reaches this structure both by itself and after a learned potential has taken the relaxation's first steps. No distortion of lower symmetry was looked for, except any that an order of spins or orbitals brings, so the crystal may be unstable against one.", "Its volume ends 6% smaller than in the measured structure from which it began. The calculation leaves out thermal and zero-point expansion.", "The strongest bonds, judged by their lengths, form separate C₁₅H₁₃PO₂NSeCl groups, and the shortest contact between those is H–O at 2.23 Å. Between atoms other than H it is C–O at 3.14 Å.", "The formation energy is relative to graphite, H₂ molecules, black P (measured enthalpies usually start from red P or else from white P, which lies higher), O₂ molecules, N₂ molecules, trigonal Se and Cl₂ molecules.", "No moments survive from a start with parallel spins.", "The band gap is direct, at Γ."]}, "run_times": {"relaxation_and_ground_state": ["The learned potential PET-MAD, first guess at the structure, which DFT may not use (68 atoms): 67 s on 4 vCPUs (AMD EPYC).", "r²SCAN+rVV10 single point, 2 runs (68 atoms, 12 k-points, spin-polarised): 20 to 26 s each on 16 vCPUs (Intel Xeon).", "r²SCAN+rVV10 relaxation, 5 runs (68 atoms): from 13 s (12 k-points, 2 steps) to 2.7 min (12 k-points, 16 steps) on 16 vCPUs (Intel Xeon), summing to 4.8 min.", "r²SCAN+rVV10 single point with band energies, 2 runs (68 atoms, 12 k-points): 16 s (bands at 7 k-points) and 46 s (bands at 68 k-points) on 16 vCPUs (Intel Xeon).", "Together these used 1.8 vCPU-hours."]}}